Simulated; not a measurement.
{"step": "RuF4* → RuF3* + F*", "covered_by": "CH3*, 6 in the cell, or 5.6 a nm²", "face": "RuAl(100)", "about": "Part of a network of reactions for the thermal atomic layer deposition of RuAl on itself. The slab was cut from the crystal at rev-vdW-DF2's lattice (a = 2.993 Å), and is 8.8 Å thick, with its lowest 57% of atoms held and Al outermost. In rev-vdW-DF2 it had the lowest surface energy of 8 endings of 5 low-index faces that aren't polar, each in its smallest cell, at chemical potentials midway between those of the film's equilibria with its two neighbouring solids. In rev-vdW-DF2's tests of this slab with Cl, CO and an adatom, a finer k-mesh than the energies' moved an energy of adsorption by up to 0.02 eV (0.9%), a wider cell (where the site was the same) by 0.02 eV (0.9%), and more held layers by 0.02 eV (1.2%), where the percentages are of those energies' mean size.", "method": "Plane-wave PAW DFT in our DFT code. rev-vdW-DF2 made the structures and vibrations, from starts that learned potentials proposed, and r²SCAN+rVV10, optB88-vdW and RPBE are single points on those structures. optB88-vdW is close kin to rev-vdW-DF2, so their agreement shows little. RPBE has no dispersion, so it binds large fragments too weakly, to the slab and to each other. A star marks what is adsorbed. Energies are electronic, with no zero-point energy unless they say so. PET-MAD ran with D3 dispersion. The slab is Al48Ru36, with its lowest 48 atoms held, in a cell of 1.07 nm² by 25 Å, with a dipole correction. Its k-mesh is 2×2 shifted for structures and 3×3 for energies, which are extrapolated from a Gaussian smearing of 0.2 eV. Each energy had a search for lower electronic states. rev-vdW-DF2's also tested for a magnet, and the other methods have spin only where it found one. In a bond or a structure the slab's atoms are marked (s) and the layer's (l), and z is from the slab's highest atom under the layer alone. Atoms count as bonded within 1.22 times the sum of their covalent radii plus 0.1 Å, and hollows of different stacking aren't told apart. Wavenumbers are with the slab held still, so by the reduced mass the stretch of a bond to one of its atoms is too low, by up to about half where that atom is much the lighter. The layer is held still too, so the stretch of a heavy atom's bond to one of its light atoms can be several times too low. The layer's copies are spectators, and whatever the equation names is added to them. Every structure has that same count, which stay whole on the slab but are arranged anew, and its energy is taken against the layer alone, as its own search arranged it, which needn't be the lowest way. What is added can squeeze the spectators into the rest of a small cell, which can cost more than on a wide face at this coverage. Only a metal atom that is added, bare or in a complex, may bond to spectators, and not if one of its ligands is their like. Any other bond to one counts as another species, and so as another step. Whether such a layer would form, or last at a process's temperature, isn't tested here. Each reactant and product is at its lowest found, in a cell of its own with the whole layer.", "the_layer_alone_in_rev-vdW-DF2": {"copies_by_their_bonds": {"C to 1 Al": 6}}, "search": "The learned potential PET-MAD began 18 scans and 40 guesses with the bonds half made, tried tops in 112 further arrangements of the spectators, and refined the lowest. DFT tried 3 of its lowest paths, and a lower one may exist. Moves between sites, of the spectators too, are taken to be faster than the step.", "known_errors": ["Against 15 barriers of small molecules on Ru, Rh, Ir and NiAl, derived from measurements (three are those of functionals that match molecular beams, one of them RPBE), the mean absolute error was 0.41 eV (46% of the mean size) in rev-vdW-DF2, 0.50 (55%) in r²SCAN+rVV10, 0.35 (39%) in optB88-vdW and 0.16 (18%) in RPBE. On average rev-vdW-DF2 put the 7 from the gas 0.56 eV (77%) too low, the 5 splittings on the surface 0.29 eV (31%) too low and the 3 recombinations 0.28 eV (22%) too high. In rev-vdW-DF2, 29 differences between them of over 0.2 eV (0.87 on average) were 58% off, and 86% had the right sign. So rev-vdW-DF2 missed our pass mark (0.2 eV and 25%, with differences under 50% off and 85% right in sign). RPBE met it. Trends between faces are barely tested. No measured case had a halogen, a precursor or a large ligand, or was on Mo or a silicide.", "In all 26 whole reactions that were checked against tabulated enthalpies (of metal halides, carbonyls and RuO₄), all four methods put the way from the gaseous precursor to the film too far uphill, by a mean 1.6 to 1.9 eV a molecule (47% to 57% of the mean size). Their spread doesn't show this error, and how it's shared among the steps is unknown.", "That check is of clean faces. Among spectators only two values were checked, water's binding among O on Ru and CO's barrier to burning among O on Rh (with 0.44 of a layer, against the measured 0.5), and the mean absolute error was 0.18 eV (20% of the mean size) in rev-vdW-DF2, 0.33 (37%) in r²SCAN+rVV10, 0.18 (21%) in optB88-vdW and 0.27 (30%) in RPBE. These are too few for a pass.", "A lower arrangement may exist. A fragment that is no step's reactant has seldom had such a start.", "Of 161 random states and tops on covered faces, a search twice as long from another seed found one lower by over 0.1 eV for 29 (18%), by 1.12 eV at most, and only a higher one for 25. It found one for 1 of the 2 that had none.", "In 14 random cases with no spin in the narrower cells, VASP's r²SCAN+rVV10 gave the saddles' heights over their two ends within 0.008 eV of this program's on average (1.0% of their mean size), and 0.04 eV at worst."], "outcome": "The top is a saddle that was converged on DFT's forces, with a negative curvature along its mode. DFT relaxations from its two sides gave the structures before and after it. Those could stop at 0.05 eV/Å, so either may be a shelf and no true minimum.", "top_above_the_reactants_eV": {"covered": {"rev-vdW-DF2": 0.7, "r²SCAN+rVV10": 0.77, "optB88-vdW": 0.67, "RPBE": 0.61, "range": "0.16 eV, 23% of their mean size (0.10 eV without RPBE)"}, "clean": {"rev-vdW-DF2": 0.64, "r²SCAN+rVV10": 0.75, "optB88-vdW": 0.61, "RPBE": 0.47}}, "top_above_the_products_eV": {"covered": {"rev-vdW-DF2": 1.97, "r²SCAN+rVV10": 1.95, "optB88-vdW": 1.9, "RPBE": 2.05, "range": "0.15 eV, 8% of their mean size (0.07 eV without RPBE)"}}, "reaction_energy_eV": {"covered": {"rev-vdW-DF2": -1.27, "r²SCAN+rVV10": -1.18, "optB88-vdW": -1.23, "RPBE": -1.45, "range": "0.27 eV, 21% of their mean size (0.09 eV without RPBE)", "signs": "agree"}}, "rise_of_the_top_from_the_clean_face_eV": {"rev-vdW-DF2": 1.45, "r²SCAN+rVV10": 1.28, "optB88-vdW": 1.46, "RPBE": 2.26, "range": "0.98 eV, 61% of their mean size (0.18 eV without RPBE)", "signs": "agree"}, "rates": {"about": "By transition-state theory, at kT/h over the highest in free energy of the top and the two sides, with no tunnelling, diffusion or count of equivalent paths. Where two fragments meet, a constant is per site, and is to be multiplied by both coverages. The adsorbate's atoms vibrate harmonically on a rigid slab, with imaginary modes and those under 50 cm⁻¹ raised to that, which understates the entropy of what is loosely bound. They leave out the layer's own vibrations and the entropy of its arrangements.", "°C": [200, 300, 400], "forward": {"rev-vdW-DF2_zero_point_change_to_the_top_eV": -0.04, "rev-vdW-DF2_prefactor_over_the_top_at_300_°C_per_s": "1.8e+13", "log10_rate_constant_per_s": {"rev-vdW-DF2": [6.2, 7.4, 8.4], "r²SCAN+rVV10": [5.4, 6.8, 7.8], "optB88-vdW": [6.5, 7.7, 8.6], "RPBE": [7.1, 8.3, 9.0], "range": [1.7, 1.5, 1.2], "range_without_RPBE": [1.1, 0.9, 0.8]}}, "backward": {"rev-vdW-DF2_zero_point_change_to_the_top_eV": -0.03, "rev-vdW-DF2_prefactor_over_the_top_at_300_°C_per_s": "1.4e+13", "log10_rate_constant_per_s": {"rev-vdW-DF2": [-7.5, -3.9, -1.3], "r²SCAN+rVV10": [-7.4, -3.7, -1.2], "optB88-vdW": [-6.8, -3.3, -0.8], "RPBE": [-8.4, -4.6, -1.9], "range": [1.6, 1.3, 1.1], "range_without_RPBE": [0.7, 0.6, 0.5]}}}, "in_rev-vdW-DF2": {"apart": {"RuF4*": "Ru to 4 Al and 1 Ru; F to 1 Al (×4)", "RuF3*": "Ru to 4 Al and 1 Ru; F to 1 Al (×3); Ru to a spectator's C", "F*": "F to 1 Al"}, "along_the_path": {"before": {"eV_against_the_top_on_the_structures_mesh": -0.69, "parting_Ru1–F4_Å": 2.09, "bonded": "Ru to 4 Al and 1 Ru; F to 1 Al (×4)"}, "top": {"eV_against_the_top_on_the_structures_mesh": 0.0, "parting_Ru1–F4_Å": 2.67, "bonded": "Ru to 4 Al and 1 Ru; F to 1 Al (×4)"}, "after": {"eV_against_the_top_on_the_structures_mesh": -0.47, "parting_Ru1–F4_Å": 3.44, "bonded": "Ru to 4 Al and 1 Ru; F to 1 Al (×3); F to 2 Al"}}, "at_the_top": {"bonds_to_the_slab_Å": {"Ru1–Al(s)": [2.51, 2.71, 2.74, 2.88], "Ru1–Ru(s)": [2.96], "F2–Al(s)": [1.75], "F3–Al(s)": [1.78], "F4–Al(s)": [1.79], "F5–Al(s)": [1.78]}, "own_bonds_Å": {"Ru1–F2": 2.29, "Ru1–F3": 2.09, "Ru1–F5": 2.06}, "bader_charge_e": -3.12, "bader_charges_e": {"Ru1": 0.22, "F2": -0.85, "F3": -0.81, "F4": -0.88, "F5": -0.8}, "work_function_eV": {"the_layer_alone": 4.9, "with_it": 5.4}, "moment_of_the_cell_μB": 1.14, "wavenumbers_cm-1": "197i 64 95 124 146 148 162 196 225 362 394 437 461 468 474", "to_the_nearest_spectators_Å": ["F2–H(l) 2.28", "F2–H(l) 2.46", "F4–H(l) 2.53"], "structure_Å": "Ru1 0.00 0.00 1.42; F2 2.25 0.38 1.60; F3 0.40 -2.05 1.56; F4 -2.66 0.25 1.35; F5 -0.24 2.05 1.56; Ru(s) 0.26 0.06 -1.52; Al(s) -1.91 -0.30 -0.17; Al(s) 0.68 -2.07 -0.19; Al(s) 2.37 0.48 -0.15; Al(s) -0.12 2.19 -0.21; H(l) 4.29 -0.28 2.35; H(l) 3.64 2.22 2.46; H(l) -3.10 2.59 2.22"}}, "run_times": ["a search for a fragment's layers with the learned potential PET-MAD (140 atoms): 3,608 s on 16 vCPUs (AMD EPYC).", "anneals by molecular dynamics, and relaxations with a learned potential, and not DFT (108 atoms): 121 s on one shared H100.", "relaxations with a learned potential, and not DFT (108 atoms): 1 s on one shared H100.", "rev-vdW-DF2 relaxation of a slab in our DFT code, 5 runs (108 atoms): 53 to 473 s each on 16 vCPUs (AMD EPYC, Intel Xeon).", "rev-vdW-DF2 single point on a slab in our DFT code, with a search for lower electronic states, 2 runs (108 atoms): 84 to 266 s each on 16 vCPUs (AMD EPYC, Intel Xeon).", "a search for a fragment's poses with the learned potential PET-MAD (89 atoms): 409 s on 16 vCPUs (AMD EPYC).", "a search for a step's saddles with the learned potential PET-MAD, 2 runs (89 to 113 atoms): 1,237 to 1,664 s each on 16 vCPUs (Intel Xeon).", "a search for a fragment's poses among spectators with the learned potential PET-MAD (113 atoms): 605 s on 16 vCPUs (Intel Xeon).", "rev-vdW-DF2 search for a saddle and its ends in our DFT code, with the learned potential PET-MAD choosing the steps (113 atoms): 1,207 s on 16 vCPUs (AMD EPYC).", "r²SCAN+rVV10 single point on a slab in our DFT code, with a search for lower electronic states (108 atoms): 163 s on 16 vCPUs (AMD EPYC).", "optB88-vdW single point on a slab in our DFT code, with a search for lower electronic states (108 atoms): 47 s on 16 vCPUs (AMD EPYC).", "RPBE single point on a slab in our DFT code, with a search for lower electronic states (108 atoms): 37 s on 16 vCPUs (AMD EPYC).", "rev-vdW-DF2 single point on a slab in our DFT code, with a search for lower electronic states (113 atoms): 454 s on 32 vCPUs (Intel Xeon).", "r²SCAN+rVV10 single point on a slab in our DFT code, with a search for lower electronic states (113 atoms): 825 s on 32 vCPUs (AMD EPYC).", "optB88-vdW single point on a slab in our DFT code, with a search for lower electronic states (113 atoms): 343 s on 32 vCPUs (Intel Xeon).", "RPBE single point on a slab in our DFT code, with a search for lower electronic states (113 atoms): 261 s on 32 vCPUs (Intel Xeon).", "rev-vdW-DF2 force constants of an adsorbate by finite differences in our DFT code (113 atoms): 2,144 s on 16 vCPUs (Intel Xeon)."]}